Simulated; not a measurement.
{"formula": "Y16Mg3Ir4Al", "space_group": "R3m", "property": "electric field gradients and quadrupole couplings", "method": {"name": "r²SCAN", "program": "dft", "known_error": "These runs use the DFT code's usual PAW data, as the ground state did."}, "notes": ["The gradients are for atoms at rest. Vzz is the tensor's principal value of largest size. A coupling is the size of eQVzz/h, for the isotope's tabulated quadrupole moment Q (Stone, IAEA, INDC(NDS)-0833, 2021). A site's number counts its element's sites in the structure's order.", "Spin–orbit coupling is left out, which can move the gradients at and beside Ir. In our tests it moved some heavy elements' by next to nothing, and Bi's in Bi₂Se₃ by over half.", "The gradients are those of the magnetic state, whose order, uneven filling of the orbitals or slight distortion can give a site a gradient or an asymmetry that the structure's symmetry forbids. Where it makes a site's atoms differ, the largest is given. An NQR line leaves out the hyperfine field of that order, which would split it."], "caution": "Some of these results are doubtful; see the notes after them.", "structure": {"cell": {"a": 9.736, "c": 23.644}, "sites": [["Y", "3a", 0, 0, 0], ["Y", "9b", 0.1237, 0.8763, 0.6583], ["Y", "9b", 0.1281, 0.8719, 0.4079], ["Y", "9b", 0.2036, 0.7964, 0.7933], ["Y", "9b", 0.2077, 0.7923, 0.1982], ["Y", "9b", 0.2077, 0.7923, 0.9488], ["Mg", "9b", 0.2297, 0.7703, 0.5356], ["Ir", "3a", 0, 0, 0.2038], ["Ir", "9b", 0.1464, 0.8536, 0.0591], ["Al", "3a", 0, 0, 0.7625]], "relaxed_in": "r²SCAN", "starting_structure": "a guess, made by putting other elements into another crystal's structure, and relaxing or resizing it with learned potentials"}, "values": {"sites": {"Y1": {"Vzz_1e21_V_per_m2": 0.01}, "Y2": {"Vzz_1e21_V_per_m2": 1.35, "asymmetry": 0.22}, "Y3": {"Vzz_1e21_V_per_m2": -7.31, "asymmetry": 0.23}, "Y4": {"Vzz_1e21_V_per_m2": -0.6, "asymmetry": 0.98}, "Y5": {"Vzz_1e21_V_per_m2": 0.93, "asymmetry": 0.96}, "Y6": {"Vzz_1e21_V_per_m2": -7.55, "asymmetry": 0.1}, "Mg": {"Vzz_1e21_V_per_m2": -0.26, "asymmetry": 0.92, "isotope": "25Mg", "quadrupole_coupling_size_MHz": 1.24, "highest_NQR_line_MHz": 0.332}, "Ir1": {"Vzz_1e21_V_per_m2": 28.8, "asymmetry": 0.0, "Vzz_axis": "along c", "isotope": "191Ir", "quadrupole_coupling_size_MHz": 568, "highest_NQR_line_MHz": 284}, "Ir2": {"Vzz_1e21_V_per_m2": 28.6, "asymmetry": 0.19, "Vzz_axis": "at 47° to its shortest bond (to Y)", "isotope": "191Ir", "quadrupole_coupling_size_MHz": 564, "highest_NQR_line_MHz": 284}, "Al": {"Vzz_1e21_V_per_m2": 0.23, "asymmetry": 0.0, "isotope": "27Al", "quadrupole_coupling_size_MHz": 0.83, "highest_NQR_line_MHz": 0.249}}}, "ground_state": {"method": "r²SCAN", "program": "dft", "energy_above_hull_meV_per_atom": 0, "magnetic_order": "ferromagnetic", "kind_of_order_is_decided_in_this_method": false}, "notes_on_the_results": {"notes": ["By Löwdin's projections in the DFT code, Ir1's d orbitals hold 8.19 electrons, and dxy + dx²−y² − (dxz + dyz)/2 − dz² is −0.02, with z along the axis of Vzz; Ir2's d orbitals hold 8.18 electrons, and dxy + dx²−y² − (dxz + dyz)/2 − dz² is −0.02, with z along the axis of Vzz. These counts move charge from anions to cations, so they compare only between sites with like neighbours, and to about 0.03 electron. A positive imbalance makes Vzz more positive, but uneven p orbitals, which aren't counted, often outweigh it.", "The gradient at Ir1 and Ir2 is less sure than the known error says.", "At Y1, Y2, Y3, Y4, Y5, Y6, Mg and Al, a coarser mesh of k-points may change the gradient by up to a quarter, or by 0.04 × 10²¹ V/m² where it is small.", "At Y1 the asymmetry comes out as 0.00. Only Vzz is given as a value, and it shows only that the gradient is near zero, since in a metal so small a one may be mostly the k-mesh's noise.", "Where the asymmetry is near 1, Vzz's sign and axis say little.", "The remaining notes are on the crystal's structure and ground state.", "The magnetic order is undecided, since the lowest states are too close to rank with confidence. DFT often gives a metal weak moments that the real one lacks, so this one's may not be real."]}, "run_times": {"this_property": ["r²SCAN single point with electric field gradients (24 atoms, 7×7×7 k-mesh, spin-polarised): 7.6 min on 16 vCPUs (Intel Xeon).", "r²SCAN single point with electric field gradients on a coarser k-mesh as a check (24 atoms, 5×5×5 k-mesh, spin-polarised): 6.1 min on 16 vCPUs (Intel Xeon).", "r²SCAN single point (24 atoms, 5×5×5 k-mesh, spin-polarised): 2.2 min on 16 vCPUs (AMD EPYC).", "Together these used 4.2 vCPU-hours."]}}